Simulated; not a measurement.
{"formula": "KZn4(BO3)3", "space_group": "P2/c", "property": "relaxed structure and ground state", "method": {"name": "AM05", "program": "VASP 6.6.1", "in_general": "The crystal is relaxed with density functional theory in VASP, a plane-wave PAW code, using AM05, a GGA functional, with spin. DFT starts from a learned potential's guess (PET-MAD or PET-OMat) where that lies near the starting structure, and from the starting structure too where the guess goes far. A few collinear magnetic orders are tried wherever a moment survives, and the relaxation keeps the starting symmetry unless such an order lowers it. All this is at 0 K, for perfectly ordered crystals, without zero-point energy, spin–orbit coupling, a Hubbard U or long-range dispersion forces. VASP gives the energies, forces and stresses, and our own optimiser moves the atoms and the cell, with the stress corrected for the finite cutoff."}, "values": {"volume_Å3_per_atom": 12.94, "density_g_per_cm3": 3.6, "band_gap_eV": 3.03, "least_direct_gap_eV": 3.06, "magnetic_order": "none"}, "structure": {"cell": {"a": 6.97, "b": 5.002, "c": 12.65, "beta": 93.98}, "sites": [["K", "2e", 0, 0.1835, 0.25], ["Zn", "4g", 0.2109, 0.3404, 0.558], ["Zn", "4g", 0.4875, 0.1452, 0.1234], ["B", "2f", 0.5, 0.6486, 0.25], ["B", "4g", 0.1844, 0.1431, 0.9525], ["O", "2f", 0.5, 0.3717, 0.25], ["O", "4g", 0.0289, 0.2313, 0.8935], ["O", "4g", 0.2623, 0.1115, 0.4336], ["O", "4g", 0.2741, 0.2912, 0.0349], ["O", "4g", 0.4103, 0.2136, 0.6663]], "relaxed_in": "AM05", "starting_structure": "a measured one from the Crystallography Open Database", "before_relaxation": {"space_group": "P2/c", "cell": {"a": 6.882, "b": 4.994, "c": 12.575, "beta": 92.95}, "sites": [["K", "2e", 0, 0.2044, 0.25], ["Zn", "4g", 0.2083, 0.3351, 0.5602], ["Zn", "4g", 0.4894, 0.1532, 0.1239], ["B", "2f", 0.5, 0.6592, 0.25], ["B", "4g", 0.1901, 0.1554, 0.9513], ["O", "2f", 0.5, 0.3815, 0.25], ["O", "4g", 0.0417, 0.2567, 0.8897], ["O", "4g", 0.2575, 0.1056, 0.4347], ["O", "4g", 0.2755, 0.2961, 0.035], ["O", "4g", 0.4067, 0.204, 0.668]]}}, "measured": ["Measured at an unlisted temperature: a = 6.882 Å, b = 4.994 Å, c = 12.575 Å and β = 92.95° (Chen et al., Solid State Sciences, 2004; COD 1510922). The relaxed volume is 1.9% larger. In the measured cell, the relaxed fractional coordinates put every atom within 0.17 Å of its measured place. One K atom's 2 nearest B in the measured crystal lie at a mean of 3.32 Å, and in the relaxed one the same atoms lie at a mean of 3.23 Å. Either the calculation or the measurement may be at fault, since published coordinates are often much less sure than the cell."], "notes_on_the_results": {"notes": ["Relaxed KZn₄(BO₃)₃: space group P2/c, 34 atoms in the primitive cell, 12.94 Å³ per atom, 3.60 g/cm³", "Neighbours: K has 8 O (4 at 2.75 to 2.88 and 4 at 3.44 to 3.47 Å) [4 more O at 3.61 to 3.70 Å]. Zn1 and Zn2 have 4 O at 1.90 to 2.00 Å [ZnO₄ tetrahedron, angles 102 to 123°]. B1 and B2 have 3 O at 1.35 to 1.41 Å. O1 and O5 have 1 B at 1.38 Å and 2 Zn at 1.96 to 1.99 Å. O2 has 1 B at 1.35 Å, 1 Zn at 1.90 Å (B–O–Zn 127°) and 2 K at 2.75 and 3.44 Å. O3 has 1 B at 1.41 Å, 2 Zn at 1.94 and 2.00 Å and 1 K at 2.88 Å. O4 has 1 B at 1.39 Å, 2 Zn at 1.92 and 1.94 Å and 1 K at 3.47 Å. The shortest Zn–Zn distance is 3.17 Å, K–B 3.23 Å and K–Zn 3.77 Å.", "Elemental O couldn't be calculated in AM05, so there is no formation energy.", "Magnetism: no moments survive from a start with parallel spins.", "Band gap (AM05): 3.03 eV, indirect, from the zone-boundary point k = (0.5, 0.5, 0) to Γ. The least direct gap is 3.06 eV, at Γ. Here k is in the reciprocal axes of the conventional cell."]}, "run_times": {"this_calculation": ["The learned potential PET-MAD, first guess at the structure, which DFT may not use (34 atoms): 19 s on 4 vCPUs (Intel Xeon).", "VASP, AM05 single point, 2 runs (34 atoms): 82 s (12 k-points, spin-polarised, light settings) and 3.6 min (48 k-points) on 32 vCPUs.", "The learned potential PET-OMat, finite-difference Hessian to precondition DFT's relaxation (34 atoms): 15 s on 4 vCPUs (Intel Xeon).", "VASP, AM05 relaxation (34 atoms, 12 k-points, 6 steps): 6.0 min on 32 vCPUs (AMD EPYC).", "VASP, AM05 single point with band energies (34 atoms, 24 k-points, bands at 103 k-points): 11 min on 32 vCPUs (AMD EPYC).", "Together these used 12 vCPU-hours."]}}